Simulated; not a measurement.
{"formula": "Cs2K4Be2O5", "space_group": "C2/m", "property": "relaxed structure and formation energy", "method": {"name": "r²SCAN", "program": "dft", "known_error": "On oxides and halides in our tests, it missed measured formation enthalpies by 0.07 eV per atom and volumes by 1% on average. Its competing phases and elements may have used any of our builds. Put on one zero, their energies agreed within 0.13 meV per atom in nine of ten, but about one magnetic run in fifty ended in another state."}, "notes": ["A learned potential took the relaxation's first steps, and DFT finished it. No distortion of lower symmetry was looked for, except any that an order of spins or orbitals brings, so the crystal may be unstable against one.", "The hull is built from a list of measured and predicted phases of these elements, in the same method. Most of those were relaxed by a learned potential and then loosely by DFT, which in a few left the potential's cell as it was.", "A label such as K1 counts that element's sites, in the structure's order.", "The formation energy is relative to bcc Cs, bcc K, hcp Be and O₂ molecules.", "Our list of phases has no other structure of this formula, so none was compared.", "The gap in r²SCAN is typically 20 to 30% too narrow, by our tests."], "structure": {"cell": {"a": 6.69, "b": 11.009, "c": 6.515, "beta": 95.35}, "sites": [["Cs", "4i", 0.3347, 0, 0.7012], ["K", "4g", 0, 0.236, 0], ["K", "4h", 0, 0.2264, 0.5], ["Be", "4i", 0.1789, 0, 0.1793], ["O", "2a", 0, 0, 0], ["O", "8j", 0.2329, 0.3757, 0.7357]], "relaxed_in": "r²SCAN", "before_relaxation": {"source": "a guess, made by putting other elements into another crystal's structure, and relaxing or resizing it with learned potentials", "space_group": "C2/m", "cell": {"a": 6.652, "b": 11.018, "c": 6.523, "beta": 95.47}, "sites": [["Cs", "4i", 0.3332, 0, 0.6997], ["K", "4g", 0, 0.2356, 0], ["K", "4h", 0, 0.2261, 0.5], ["Be", "4i", 0.1786, 0, 0.1803], ["O", "2a", 0, 0, 0], ["O", "8j", 0.2336, 0.3758, 0.7345]]}}, "values": {"formation_energy_eV_per_atom": -1.82, "energy_above_hull_meV_per_atom": 0, "cohesive_energy_eV_per_atom": 3.86, "band_gap_eV": 3.29, "gap_is_direct": false, "least_direct_gap_eV": 3.3, "density_g_per_cm3": 3.62, "volume_Å3_per_atom": 18.37, "magnetic_order": "none", "dimensions_of_bonding": 3, "is_polar": false, "nearest_neighbours_Å": {"Be–O": 1.57, "K–O": 2.6, "Cs–O": 2.98}, "neighbours": {"Cs": "5 O (2 at 2.98, 1 at 3.10 and 2 at 3.15 Å) [2 more O at 3.98 Å]", "K1": "5 O (1 at 2.60, 2 at 2.66 and 2 at 2.87 Å)", "K2": "4 O (2 at 2.65 and 2 at 2.71 Å) [KO₄, with angles of 102, 103, 108 and 131°]", "Be": "3 O (2 at 1.57 and 1 at 1.59 Å) [BeO₃ trigonal plane]", "O1": "2 Be at 1.59 Å (180° apart), 2 K at 2.60 Å and 2 Cs at 3.10 Å", "O2": "1 Be at 1.57 Å, 4 K at 2.65 to 2.87 Å and 2 Cs at 2.98 and 3.15 Å"}, "shortest_distances_of_other_pairs_Å": {"K–Be": 3.05, "Be–Be": 3.19, "K–K": 3.26, "Cs–Be": 3.27, "Cs–K": 3.5, "Cs–Cs": 3.58}, "lowest_mixture_of_other_formulas": [{"formula": "K4BeO3", "space_group": "P-1", "share_of_atoms": 0.615, "formation_energy_eV_per_atom": -1.717, "structure_is_by_analogy": true}, {"formula": "Cs2BeO2", "space_group": "P2_1/c", "share_of_atoms": 0.385, "formation_energy_eV_per_atom": -1.956, "structure_is_from": "the Materials Project"}], "energy_above_that_mixture_meV_per_atom": -11}, "notes_on_the_results": {"notes": ["Through its 3 O, Be shares a corner with 1 Be (Be–O–Be 180°). That count leaves out Cs and K.", "The relaxed crystal is itself among the listed phases, one built by analogy with a form of Cs₂K₄Fe₂O₅.", "No moments survive from a start with parallel spins.", "The band gap is indirect, from a point near k = (0, 0, 0.27) to Γ. At their nearest, the two edges' k-points lie 0.26 Å⁻¹ apart. The least direct gap lies at Γ. Here k is in the reciprocal axes of the conventional cell."]}, "run_times": {"relaxation_and_ground_state": ["The learned potential PET-MAD, first guess at the structure, which DFT may not use (13 atoms): 19 s on 4 vCPUs (AMD EPYC).", "r²SCAN single point, 2 runs (13 atoms): 10 s (45 k-points, spin-polarised) and 16 s (180 k-points) on 4 vCPUs (AMD EPYC).", "r²SCAN relaxation (13 atoms, 45 k-points, 5 steps): 8 s on 16 vCPUs (Intel Xeon).", "r²SCAN single point with band energies (13 atoms, 36 k-points, bands at 100 k-points): 11 s on 16 vCPUs (Intel Xeon).", "r²SCAN single point with band energies (13 atoms, 36 k-points, bands at 15 k-points): 7 s on 4 vCPUs (AMD EPYC).", "Together these used 8.5 vCPU-minutes."]}}